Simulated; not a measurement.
{"formula": "BaAg2Hg2O4", "space_group": "P4/nbm", "property": "refractive index and optical absorption", "method": {"name": "r²SCAN by independent particles, moved to HSE06's gap, without excitons, local fields, phonons or spin–orbit coupling", "program": "dft", "known_error": "In our tests on 54 crystals with direct gaps over 1.2 eV, it missed the refractive index measured below the gap by 3% on average, while Abbe numbers were about a quarter too high, and absorption near the edge was often only half the measured."}, "notes": ["If p, d or f levels of Hg form a band edge, spin–orbit coupling mixes them, which can brighten a weak or forbidden transition, though not one that parity forbids, and can shrink the spread between polarisations.", "The onsets share the error of HSE06's gap. In our tests on 80 compounds of Cu or Ag, HSE06 missed the measured gap by 0.35 eV on average, and was usually too narrow.", "The remaining notes are on the crystal's structure and ground state.", "r²SCAN puts Cu's and Ag's filled d levels too high, so such a compound's gap is typically 0.8 to 1.5 eV too narrow, and can close."], "caution": "Some of these results are doubtful; see the notes after them.", "structure": {"origin_choice": 2, "cell": {"a": 6.821, "c": 7.091}, "sites": [["Ag", "4e", 0, 0, 0], ["Ba", "2b", 0.25, 0.25, 0.5], ["Hg", "4h", 0.75, 0.25, 0.2795], ["O", "8m", 0.0419, 0.9581, 0.2887]], "relaxed_in": "r²SCAN", "starting_structure": "a measured one from the Crystallography Open Database"}, "values": {"refractive_index_at_long_wavelengths": 2.34, "electronic_permittivity": 5.46, "refractive_index_at_589_nm": 2.51, "refractive_index_at_589_nm_by_polarisation": {"across c": 2.58, "along c": 2.35}, "birefringence_at_long_wavelengths": 0.157, "birefringence_at_589_nm": 0.231, "abbe_number": null, "onset_of_direct_absorption_at_1_per_μm_eV": 2.68, "onset_above_band_gap_eV": 0.64, "onset_of_direct_absorption_at_10_per_μm_eV": 3.39, "direct_absorption_at_589_nm_per_μm": 0, "efficiency_of_an_ideal_solar_cell_0.5_μm_thick_by_direct_absorption_percent": 7.1}, "ground_state": {"method": "r²SCAN", "program": "dft", "energy_above_hull_meV_per_atom": 0, "magnetic_order": "none"}, "notes_on_the_results": {"notes": ["Every transition is moved up by 0.60 eV, which makes the least direct gap 2.46 eV, as in HSE06. The band gap in HSE06 is 2.04 eV, and without phonons nothing is absorbed between the two.", "The transition across r²SCAN's least direct gap, at Γ, is weak: its Kane energy 2|p|²/m is 0.18 eV, as a mean over polarisations (0.00 across c and 0.55 along c). The first transition at that point whose mean Kane energy is 1 eV or more lies 0.22 eV higher.", "Some polarisation reaches 1 per μm at 2.68 eV, and at 2.89 eV all of them do, a spread of 0.22 eV. By axis, it is first reached at 2.68 eV across c and 2.89 eV along c.", "Up to 9 eV, the mean ε₂, smoothed, has peaks of 8.8 at 4.6 eV and 5.5 at 6.3 eV.", "The mean index rises by 0.1864 from 656 to 486 nm, for an Abbe number of 8.1, which doesn't count, since the crystal absorbs at or near those wavelengths.", "Sunlight (AM1.5G) offers 13.7 mA/cm² above the band gap of 2.04 eV, of which a film 500 nm thick on a mirror, with no reflection at its front, absorbs 4.5 by direct transitions. With only the radiative loss of a perfect absorber with that gap, a film's efficiency would be 7.1%. With so indirect a gap a real film also absorbs with a phonon's help, as silicon does, and could be far more efficient.", "Spin–orbit coupling, which is left out, narrows the least direct gap by 0.09 eV, and may move the onsets by as much."]}, "run_times": {"this_property": ["HSE06 single point with band energies (18 atoms, 54 k-points, bands at 3 k-points): 53 s on 16 vCPUs (AMD EPYC).", "r²SCAN single point with independent-particle optics, 2 runs (18 atoms, 48 k-points): 26 s (1 k-point for the optics, 39 empty bands) and 6.7 min (76 empty bands) on 4 vCPUs (AMD EPYC).", "Together these used 43 vCPU-minutes."]}}